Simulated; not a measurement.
{"formula": "CrTiN", "space_group": "P4/nmm", "property": "magnetocrystalline anisotropy and orbital moments", "method": {"name": "r²SCAN with spin–orbit coupling, in the projected form, by second variation, summed by tetrahedra", "program": "dft", "known_error": "On 20 ferromagnetic metals in our tests, given their measured structures and orders, it had the measured easy direction for 16 and the anisotropy constant within a factor of two for 10, but another order can reverse its sign. r²SCAN has no unique form for spins that can tilt. On 60 random magnets with small cells, in the DFT code but with smearing, older PAW data and coarser k-meshes, the spin–orbit part in its multicollinear form, which we trust less, differed from the projected form's by a median of 21%, and had the other sign for 6. In the projected form, second variation came within 10% of self-consistent runs for 56 of the 58 of those that had both."}, "notes": ["In the calculated order, spins are opposed in all of the Cr–Cr pairs at 2.45 Å and in none at 2.99 Å. The real crystal's pattern can be another.", "The anisotropy is for 0 K, and includes the dipolar energy. We haven't tested the orbital moments against measurements.", "The remaining notes are on the crystal's structure and ground state.", "r²SCAN can give a metal moments that are too large, or that the real one lacks, and can choose the wrong order.", "r²SCAN puts the magnetic metals Cr, Fe and Co too low in energy beside many of their compounds, so this crystal's energy above the hull may be too high."], "values": {"anisotropy_constant_MJ_per_m3": -0.17, "anisotropy_energy_meV_per_magnetic_atom": -0.034, "easy_plane_at_right_angles_to": "c", "direction_is_clear_of_the_k_point_error": true, "orbital_moments_μB": {"spins along c": {"Cr": -0.01, "Ti": -0.002}, "spins along a": {"Cr": -0.007, "Ti": -0.005}}}, "structure": {"origin_choice": 2, "cell": {"a": 2.991, "c": 7.201}, "sites": [["Cr", "2c", 0.25, 0.25, 0.0856], ["Ti", "2c", 0.25, 0.25, 0.6436], ["N", "2c", 0.25, 0.25, 0.3581]], "relaxed_in": "r²SCAN", "starting_structure": "a calculated one from the Alexandria database"}, "ground_state": {"method": "r²SCAN", "program": "dft", "energy_above_hull_meV_per_atom": 58, "magnetic_order": "antiferromagnetic"}, "notes_on_the_results": {"notes": ["Spin–orbit coupling is added to the collinear state by second variation. In r²SCAN the spin moments within atomic spheres are Cr ±1.82, Ti ±0.13 μB.", "The spins lie in the plane at right angles to c. Along c they cost 0.0345 meV per magnetic atom more, so K = −0.172 MJ/m³, to within about 0.003 from the k-points and how they are summed.", "In meV per magnetic atom, the energy along a less that along c is made of −0.0187 from spin–orbit coupling in second variation with smearing, −0.0008 from removing the smearing and −0.0150 from the dipolar fields between the atoms (without a sample's shape). Half the change in each element's spin–orbit energy is Cr −0.0281, Ti +0.0095, N +0.0002. That splits what two elements cause together equally between them, and would add up to the first part if second order were exact.", "Orbital moments are means over a site's atoms, projected on orthogonalised (Löwdin) atomic orbitals, in second variation, and positive where parallel to the atom's spin.", "The dipolar part is summed over the spin density of the run without spin–orbit coupling. It leaves out each atom's field on itself, taking an atom to be all the points that lie nearest to it. With touching spheres as the atoms, it would be −0.0163 meV per magnetic atom, in place of −0.0150.", "In its projected form, r²SCAN sees the spin density only along the direction that is being tested, so a tilt of the spins away from that direction has no exchange field.", "The finest k-mesh has 4,056 points. The directions' energies are summed on it by tetrahedra, which have no smearing but converge more slowly with the k-mesh. The density, the spin and orbital moments and the elements' shares have a Gaussian smearing of 0.1 eV. The PAW data and the cutoff, of 561 eV, are the defaults of the DFT code."]}, "run_times": {"this_property": ["r²SCAN single point (12 atoms, 507 k-points, spin-polarised): 22 s on 4 vCPUs (Intel Xeon).", "NumPy and SciPy, dipolar sum over the spin density: 5 s on 4 vCPUs (Intel Xeon).", "r²SCAN single point with force-theorem magnetic anisotropy, continued from the converged state (12 atoms, 507 k-points, 4,056-point k-mesh for the non-self-consistent bands, spin-polarised): 4.3 min on 4 vCPUs (Intel Xeon).", "Together these used 19 vCPU-minutes."]}}